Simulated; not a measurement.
{"formula": "Li2PbNpBr8", "space_group": "P-1", "property": "magnetic ordering temperature, exchange couplings and magnons", "method": {"name": "r²SCAN+U (U = 1 eV on Np) fit to collinear orders' energies, with a classical Monte Carlo", "program": "The DFT code and UppASD 6.0.2", "known_error": "Our tests had too few crystals with such spins to give its error."}, "notes": ["These values belong to the calculated collinear order, which may well not be the real one, and another order would have others.", "The couplings are from the energies of collinear orders, with the relaxed crystal held. 14 runs were made, in cells of up to 24 atoms. The k-meshes have 12 to 18 points.", "The Curie–Weiss temperature is much rougher than an ordering temperature, and can have the wrong sign where couplings compete.", "With the same couplings, quantum spins S would have mean-field and Curie–Weiss temperatures (S + 1)/S times as large as these classical ones.", "With a U the couplings and magnons may still be too strong. Classical spins order too low, which can hide that in the temperature.", "The remaining notes are on the crystal's structure and ground state.", "The ground state's moments on neptunium are the spins alone, without the orbital moments that spin–orbit coupling brings. The real moments on neptunium, and their order, may be quite different, or they may vanish.", "r²SCAN+U can choose the wrong magnetic order, or give one to a crystal that really has none."], "caution": "Some of these results are doubtful; see the notes after them.", "values": {"curie_temperature_K": null}, "structure": {"cell": {"a": 6.911, "b": 7.066, "c": 8.787, "alpha": 72.11, "beta": 89.76, "gamma": 78.44}, "sites": [["Li", "2i", 0.4596, 0.3533, 0.1749], ["Pb", "1a", 0, 0, 0], ["Np", "1b", 0, 0, 0.5], ["Br", "2i", 0.1062, 0.2542, 0.207], ["Br", "2i", 0.1218, 0.2289, 0.6717], ["Br", "2i", 0.3696, 0.7542, 0.5465], ["Br", "2i", 0.4046, 0.7344, 0.0641]], "relaxed_in": "r²SCAN+U (U = 1 eV on Np)", "starting_structure": "a calculated one from the Alexandria database"}, "ground_state": {"method": "r²SCAN+U", "program": "dft", "energy_above_hull_meV_per_atom": 32, "magnetic_order": "ferromagnetic", "kind_of_order_is_decided_in_this_method": false}, "notes_on_the_results": {"notes": ["Because of the f moments of Np, none of the figures below is given as a value.", "They are fitted to E = −Σ J e·e over pairs of unit vectors, so a positive J favours parallel spins. There are 4 couplings, out to 8.8 Å, which take in those of longer bonds. The fit misses the energies by 0.00 meV per spin, where those energies span 0.12 meV per spin. The spins are Np 3.0 μB, by the orders' net moments. Spin–orbit coupling is left out, and the functional describes the f moments of Np badly, so what follows may be far from the truth. One of the orders lies 0.10 meV per spin below the calculated order.", "The chief couplings in meV, each with the first atom's number of such neighbours: Np–Np −0.03 (2 at 6.91 Å), −0.02 (2 at 7.07 Å), +0.01 (2 at 8.79 Å), −0.02 (2 at 8.84 Å).", "All of one atom's couplings add up to: Np −0.12 meV.", "Cooled in UppASD, the model ends in a spiral with a period of about 12 Å, 0.11 meV per spin below this order. In that state the Np–Np pairs at 6.91 Å that are parallel in this order have a mean cosine of −0.81, and the Np–Np pairs at 7.07 Å that are parallel in this order have a mean cosine of −0.35.", "In a classical Monte Carlo (UppASD) the cooled state orders at 0.17 K, against 0.33 K in mean field. That state isn't the collinear order that was calculated. The Curie–Weiss temperature is −0.48 K for these classical spins.", "The fit has strong couplings of opposite signs at about 8.8 Å. They may stand in for a longer bond that it lacks, in which case its ordering temperature and magnons may be far off.", "The remaining notes are on the crystal's structure and ground state.", "The magnetic order is undecided, since the lowest states are too close to rank with confidence.", "The gap depends on the order: in r²SCAN+U and on the same k-points, another state, with opposed spins and no net moment, has a gap that is 0.10 eV wider."]}, "run_times": {"this_property": ["r²SCAN+U single point, 14 runs (24 atoms, spin-polarised): from 26 s (12 k-points) to 84 s (18 k-points) on 16 vCPUs, summing to 12 min.", "UppASD, classical Heisenberg Monte Carlo temperature scan with the model's ground state (1 spin and 4 couplings per cell, supercells of some thousands of spins): 23 s on 16 vCPUs (AMD EPYC).", "Together these used 3.2 vCPU-hours."]}}